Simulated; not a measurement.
{"title": "Electromigration: the electrons' wind on dissolved Zn as it jumps into a vacancy of Ir", "method": "Plane-wave PAW DFT, at 570 eV with a Fermi–Dirac smearing of 0.1 eV and no spin–orbit coupling, in a cell of 64 sites at the cold lattice. r²SCAN relaxed this named jump's ends, from shaken starts, and its path, by a nudged elastic band of five images, and searched its start and top for lower electronic states. Other routes through the crystal weren't searched here. On a spline through that band, and with no further relaxation, 9 images (half of them by symmetry) gave self-consistent Hamiltonians on 5×5×5 k-points, which the program projected on s, p and d orbitals on 2×2×2. The highest energy is that of a parabola through the top three. The wind is from our own script, and not from that program. It sets each Hamiltonian into the infinite crystal, solves for the scattered waves at the Fermi level (broadened by 0.06 eV) to all orders, fills them as a current would with one relaxation time for all, and sums their work on the atom and its yielding neighbours. Between images it interpolates the Hamiltonians by a cubic, and takes more points of that wherever the force peaks. PBEsol, RPBE and LAK take the same path, scaled to each one's own volume of the crystal, and start from the same spin state. This is a jump in the bulk, whereas atoms in a thin line mostly move along its boundaries and faces. LAK's energies aren't given.", "our tests": "From cells of 64 sites to ones of 108 or 125, r²SCAN's K changed by 1 to 11% for the own atoms of Al, Cu and Mo, by 9 µΩ·cm (over half of a value near zero) for Rh's, and by 40% for Ni in NiAl. From about 100 sites to twice as many, it changed by 7% for that jump and by 4% for one of Al in CuAl2. Twice as many images changed it by 2% or less for Mn in Cu and Nb in Al3Nb, by 3 and 12 µΩ·cm (17% and nearly all, of values near zero) for Ir in IrAl and Rh in RhSi, and by 6 to 48% for Co in Cu, Rh, Ir, W and Co2Si, whose electronic state seems to switch on the way. A band of 11 images changed it by at most 5% in five crooked jumps, and twice the broadening raised Mo's by 11%. On unrelaxed jumps in PBEsol, a rough second route through the program's own linear response gave the force at the top within about 15% in Cu and Al and 35% in Mo. The single relaxation time is untested, and matters most where electrons and holes nearly cancel.", "lab check": "This method missed its lab check. Against 14 firmly measured effective charges times resistivities, nearly all in noble or simple metals, the main method had the wrong sign in 1 (sodium, whose cold cell distorted), and erred by a factor of 1.7 on average, with a wrong sign counted as tenfold. Against 14 less certain ones it had the wrong sign in 4, and the factor was 3.3. In transition metals its sign was wrong in 3 of 4. Most measurements include the direct force, and laboratories differ severalfold. We found none for Ru, Mo, Rh, Ir, W or a compound.", "host": {"formula": "Ir", "structure": "fcc", "space group": "Fm-3m (225)", "a, b and c in r²SCAN, Å": [3.846, 3.846, 3.846]}, "jump": {"sites": "from the Ir site to another", "length, Å": 2.72, "in units of a, b and c": [0.0, 0.5, 0.5]}, "result": {"about": "K is the current's work over the whole jump, divided by the jump's length, the charge e and the current density. It's negative where the atom is pushed along the electrons' flow, towards the anode, and K over the metal's resistivity is the wind's part of this jump's effective charge Z*. The field's direct force isn't in it. An element's measured Z* combines all the jumps that carry it through the crystal, and a solute's also has the flow of vacancies around it.", "the wind's coefficient K, in µΩ·cm, for a current along the jump": {"r²SCAN": 30, "PBEsol": 29, "RPBE": 30, "LAK": 29}, "K with the Fermi level 0.05 eV lower and higher, in r²SCAN": [31, 29], "direction": "As calculated, with the current along the jump, the wind pushes it against the electrons' flow in each method, and their range is 3% of their mean. K's real sign may be the opposite, since this method often had the wrong sign against the few, uncertain measurements in transition metals.", "the size of its mean force at 10 MA/cm², in r²SCAN, eV/µm": 0.03, "the highest energy over the start, with no current, eV": {"r²SCAN": 0.51, "PBEsol": 0.58, "RPBE": 0.49}, "rates": {"about": "The common logarithm of (kT/h) exp(−E/kT), per second, for this jump once the vacancy is there, with the highest energy as E. The prefactor is assumed, so it may be a power of ten or two off. In our tests, larger cells changed such barriers by up to 7%, or by up to about 2.5 powers of ten at 105 °C.", "105 °C": {"r²SCAN": 6.1, "PBEsol": 5.2, "RPBE": 6.4}, "400 °C": {"r²SCAN": 9.3, "PBEsol": 8.8, "RPBE": 9.5}}}, "along the path, in r²SCAN": {"the atom's progress along the jump at each image, Å": [0.14, 0.44, 0.74, 1.05, 1.36, 1.67, 1.98, 2.28, 2.58], "energy at each image, eV": [0.0, 0.1, 0.3, 0.45, 0.51, 0.45, 0.3, 0.1, 0.0], "K in each stretch between images, µΩ·cm": [71, 42, 17, 4, 4, 17, 42, 71], "its nearest atoms in r²SCAN, Å": {"at the start": ["4 Ir at 2.69", "2 Ir at 2.72", "4 Ir at 2.80", "1 Ir at 2.85"], "at the top": ["4 Ir at 2.46"]}, "the whole defect's resistivity, µΩ·cm per at.%": {"by our script, with Ziman's formula, along the jump": {"at the start": 6.2, "at the middle image": 6.18}}}, "series": ["The electrons' wind on dissolved Zn in conductors for wiring", "The electrons' wind on atoms that jump 2.72 Å into a vacancy of Ir"], "structures, in r²SCAN": {"crystal": {"primitive vectors, Å": [[0.0, 1.9228, 1.9228], [1.9228, 0.0, 1.9228], [1.9228, 1.9228, 0.0]], "atoms, Å": ["Ir 0 0 0"], "supercell, in primitive vectors": [[4, 0, 0], [0, 4, 0], [0, 0, 4]]}, "the jump's two sites, Å": [[0.0, 0.0, 0.0], [0.0, 1.9228, 1.9228]], "the atom and its nearest at the start, from its first site": ["Zn 0 0.1 0.101", "Ir 1.957 0.003 1.938", "Ir -1.956 0.002 1.938", "Ir 1.956 1.938 0.003", "Ir -1.956 1.938 0.003", "Ir 0 1.934 -1.904", "Ir 0 -1.905 1.934", "Ir 1.927 -0.001 -1.925", "Ir -1.927 -1.925 -0.001", "Ir -1.927 -0.001 -1.925", "Ir 1.927 -1.926 -0.001", "Ir 0 -1.912 -1.911", "Ir 0 0.013 3.818", "Ir 0.001 3.819 0.013", "Ir -3.834 0 0", "Ir 3.834 0 0", "Ir 0 -3.827 -0.002", "Ir 0 -0.003 -3.827"], "the atom and its nearest at the top, from its first site": ["Zn 0 0.961 0.961", "Ir 2.026 1.951 -0.028", "Ir -2.026 -0.029 1.951", "Ir 2.026 -0.028 1.951", "Ir -2.026 1.951 -0.028", "Ir 0 1.916 -1.891", "Ir 0 0.007 3.814", "Ir 0 -1.892 1.917", "Ir 0 3.815 0.006", "Ir -1.906 -1.9 -0.001", "Ir 1.907 -0.001 -1.9", "Ir 1.906 -1.9 0", "Ir -1.907 -0.001 -1.9", "Ir 1.906 3.823 1.924", "Ir 1.907 1.924 3.823", "Ir -1.907 1.924 3.823", "Ir -1.906 3.823 1.923", "Ir 0 -1.895 -1.895", "Ir 0 3.818 3.818"]}, "run_times": ["r²SCAN relaxation of the perfect crystal (1 atoms): 4 s on 8 vCPUs (AMD EPYC).", "r²SCAN relaxations and nudged elastic band in the DFT code (63 atoms): 4,101 s on 16 vCPUs (Intel Xeon 6975P-C).", "r²SCAN single points along a jump, with their models in local orbitals, in the DFT code (63 atoms): 1,255 s on 16 vCPUs (Intel Xeon 6975P-C).", "PBEsol stresses of the perfect crystal, for its volume, in the DFT code (1 atoms): 7 s on 8 vCPUs (AMD EPYC).", "PBEsol single points along a jump, with their models in local orbitals, in the DFT code (63 atoms): 1,578 s on 16 vCPUs (AMD EPYC 9755).", "RPBE stresses of the perfect crystal, for its volume, in the DFT code (1 atoms): 7 s on 8 vCPUs (AMD EPYC).", "RPBE single points along a jump, with their models in local orbitals, in the DFT code (63 atoms): 965 s on 16 vCPUs (Intel Xeon 6975P-C).", "LAK stresses of the perfect crystal, for its volume, in the DFT code (1 atoms): 8 s on 8 vCPUs (AMD EPYC).", "LAK single points along a jump, with their models in local orbitals, in the DFT code (63 atoms): 1,556 s on 16 vCPUs (AMD EPYC 9755).", "r²SCAN residual resistivity in the DFT code (63 atoms): 195 s on 16 vCPUs (Intel Xeon 6975P-C)."]}